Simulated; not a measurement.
{"formula": "Sr2Ir3AgGe4", "space_group": "P-4m2", "property": "relaxed structure and formation energy", "method": {"name": "r²SCAN", "program": "dft", "known_error": "On alloys and other crystals with few anions or none in our tests, it missed measured formation enthalpies by 0.05 eV per atom and volumes by 1.5% on average. Its competing phases and elements may have used any of our builds. Put on one zero, their energies agreed within 0.13 meV per atom in nine of ten, but about one magnetic run in fifty ended in another state."}, "notes": ["A learned potential took the relaxation's first steps, and DFT finished it. No distortion of lower symmetry was looked for, except any that an order of spins or orbitals brings, so the crystal may be unstable against one.", "The values with spin–orbit coupling rest on a further run, with no atom moved. All the others leave it out.", "The hull is built from a list of measured and predicted phases of these elements, in the same method. Most of those were relaxed by a learned potential and then loosely by DFT, which in a few left the potential's cell as it was.", "In our tests the cohesive energies of 22 transition metals missed by 0.4 eV per atom on average, and a compound carries its elements' errors in proportion.", "The states at the Fermi level are averaged over about 0.1 eV.", "A label such as Ir1 counts that element's sites, in the structure's order.", "The formation energy is relative to fcc Sr (ferromagnetic in r²SCAN, unlike the real metal; the moments lower that metal by about 8 meV per Sr atom), fcc Ir, fcc Ag and diamond Ge.", "Our list of phases has no other structure of this formula, so none was compared."], "structure": {"cell": {"a": 4.38, "c": 10.132}, "sites": [["Sr", "2g", 0, 0.5, 0.2556], ["Ir", "1a", 0, 0, 0], ["Ir", "2g", 0, 0.5, 0.6216], ["Ag", "1b", 0.5, 0.5, 0], ["Ge", "1c", 0.5, 0.5, 0.5], ["Ge", "1d", 0, 0, 0.5], ["Ge", "2g", 0, 0.5, 0.8655]], "relaxed_in": "r²SCAN", "before_relaxation": {"source": "a calculated one from the Alexandria database", "space_group": "P-4m2", "cell": {"a": 4.423, "c": 10.2}, "sites": [["Sr", "2g", 0, 0.5, 0.2558], ["Ir", "1a", 0, 0, 0], ["Ir", "2g", 0, 0.5, 0.621], ["Ag", "1b", 0.5, 0.5, 0], ["Ge", "1c", 0.5, 0.5, 0.5], ["Ge", "1d", 0, 0, 0.5], ["Ge", "2g", 0, 0.5, 0.8656]]}}, "values": {"formation_energy_eV_per_atom": -0.522, "energy_above_hull_meV_per_atom": 113, "cohesive_energy_eV_per_atom": 4.86, "band_gap_eV": 0.0, "states_at_fermi_level_per_eV_per_atom": 0.57, "unenhanced_sommerfeld_coefficient_mJ_per_K2_per_mol_of_atoms": 1.35, "density_g_per_cm3": 9.83, "volume_Å3_per_atom": 19.43, "magnetic_order": "none", "formation_energy_with_spin_orbit_eV_per_atom": -0.515, "band_gap_with_spin_orbit_eV": 0.0, "states_at_fermi_level_with_spin_orbit_per_eV_per_atom": 0.59, "dimensions_of_bonding": 3, "is_polar": false, "nearest_neighbours_Å": {"Ir–Ge": 2.47, "Ag–Ge": 2.58, "Sr–Ge": 3.31}, "neighbours": {"Sr": "8 Ge (4 at 3.31 and 4 at 3.33 Å), 6 Ir (4 at 3.34 and 2 at 3.39 Å) and 2 Ag at 3.39 Å [1 more Ge at 3.95 Å]", "Ir1": "4 Ge at 2.58 Å, 4 Ag at 3.10 Å and 4 Sr at 3.39 Å", "Ir2": "5 Ge (1 at 2.47 and 4 at 2.51 Å) and 4 Sr at 3.34 Å", "Ag": "4 Ge at 2.58 Å, 4 Ir at 3.10 Å and 4 Sr at 3.39 Å", "Ge1 and Ge2": "4 Ir at 2.51 Å, 4 Ge at 3.10 Å and 4 Sr at 3.31 Å", "Ge3": "3 Ir (1 at 2.47 and 2 at 2.58 Å), 2 Ag at 2.58 Å and 4 Sr at 3.33 Å [1 more Sr at 3.95 Å]"}, "shortest_distances_of_other_pairs_Å": {"Ir–Ir": 3.96}, "lowest_mixture_of_other_formulas": [{"formula": "SrIr2Ge2", "space_group": "I4/mmm", "share_of_atoms": 0.7, "formation_energy_eV_per_atom": -0.721, "structure_is_from": "the Materials Project"}, {"formula": "Sr2AgGe3", "space_group": "Fmmm", "share_of_atoms": 0.12, "formation_energy_eV_per_atom": -0.6, "structure_is_from": "OQMD"}, {"formula": "SrIrGe3", "space_group": "I4mm", "share_of_atoms": 0.1, "formation_energy_eV_per_atom": -0.576, "structure_is_from": "the Materials Project"}, {"formula": "Ag", "share_of_atoms": 0.08}], "energy_above_that_mixture_meV_per_atom": 113}, "notes_on_the_results": {"notes": ["No lower state came from starting with parallel or opposed spins."]}, "run_times": {"relaxation_and_ground_state": ["The learned potential PET-MAD, first guess at the structure, which DFT may not use (10 atoms): 11 s on 4 vCPUs (Intel Xeon).", "r²SCAN single point, 9 runs (10 atoms): from 11 s (192 k-points, light settings) to 29 s (192 k-points, spin-polarised, light settings) on 4 vCPUs (Intel Xeon), summing to 2.9 min.", "r²SCAN single point, 3 runs (20 atoms, spin-polarised, light settings): from 22 s (98 k-points) to 30 s (128 k-points) on 16 vCPUs (AMD EPYC), summing to 77 s.", "r²SCAN relaxation (10 atoms, 196 k-points, 5 steps): 23 s on 4 vCPUs (Intel Xeon).", "r²SCAN relaxation (10 atoms, 432 k-points, 4 steps): 17 s on 16 vCPUs (AMD EPYC).", "r²SCAN single point with band energies (10 atoms, 256 k-points, bands at 115 k-points): 16 s on 16 vCPUs (AMD EPYC).", "r²SCAN single point with density of states (10 atoms, 147 k-points, 1,176-point k-mesh for the density of states): 15 s on 16 vCPUs (Intel Xeon).", "r²SCAN+SOC single point with density of states (10 atoms, 147 k-points, 1,176-point k-mesh for the density of states): 50 s on 16 vCPUs (AMD EPYC).", "Together these used 61 vCPU-minutes."]}}